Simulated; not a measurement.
{"formula": "In2AsP", "space_group": "P-4m2", "property": "point defect", "of": {"defect": "O on P's site"}, "method": {"name": "r²SCAN+rVV10 supercell at one k-point, searched from several starting structures in PBEsol, corrected for its size, and set against HSE06's band edges", "program": "VASP 6.6.1, with our DFT code for the band edges and the permittivity, and pydefect 0.10.1 for the correction", "known_error": "Twenty donors' levels were 0.15 eV from measured ones on average, but the seven deeper than 0.1 eV were 0.4 off and the worst 1.4; formation energies were 0.5 eV off for Schottky and Frenkel pairs, nearly all in halides, and a like calculation of neutral oxygen vacancies was 0.8 eV off."}, "notes": ["Charges from +1 to −3 were calculated, in a supercell of 48 atoms whose images lie 11.2 Å apart. There, at one mean-value k-point, away from Γ, VASP relaxed 18 defect structures with PBEsol, and then, with r²SCAN+rVV10, the best at each charge that the defect held. A relaxation stops, often at its first step in the second functional, once it is predicted to gain under 4 meV more in the first or 8 meV in the second, and that gain is counted. One that runs out of steps may have up to 50 meV left. The size correction (after Kumagai and Oba) uses a static permittivity of 13.9 to 14.0 by axis.", "O₂ is taken as no richer than at 1000 K and 1 bar, and all else is at 0 K.", "Only the nearest neighbours are listed, so longer bonds may be left out."], "caution": "Some of these results are doubtful; see the notes after them.", "structure": {"cell": {"a": 4.231, "c": 5.98}, "sites": [["In", "2g", 0, 0.5, 0.2578], ["As", "1a", 0, 0, 0], ["P", "1c", 0.5, 0.5, 0.5]], "relaxed_in": "r²SCAN+rVV10", "starting_structure": "a calculated one from the Materials Project"}, "values": {"host_band_gap_eV": 0.88, "stable_charges": [1, 0], "transition_levels": [{"charges": "+1/0", "above_valence_band_eV": 0.8, "below_conduction_band_eV": 0.08}], "formation_energy_with_fermi_level_at_valence_band_top_eV": {"+1": 1.07, "0": 1.87, "-1": 2.95}, "formation_energy_with_fermi_level_in_mid_gap_eV": 1.51, "growth_for_these_energies": {"favours_the_defect": "most", "chemical_potentials_from_elements_at_0_K_eV": {"O": -3.3, "P": -0.7}, "in_equilibrium_with": ["elemental In", "solid InAs from the Materials Project", "solid In₂O(PO₄) from the Materials Project"]}, "unpaired_electrons": {"+1": 0, "0": 1}}, "ground_state": {"method": "r²SCAN+rVV10", "program": "our DFT code", "energy_above_hull_meV_per_atom": 5, "magnetic_order": "none"}, "notes_on_the_results": {"notes": ["Aligned by the mean electrostatic potential, HSE06's valence-band top lies 0.18 eV below r²SCAN+rVV10's, and its conduction-band bottom 0.13 eV above r²SCAN+rVV10's, whose gap is 0.57 eV with the supercell's settings. Unless it is said below, a deep level stays put while those edges move, so its depth changes by that edge's shift.", "No negative state was found to be stable in the gap (though the crossing (0/−1) lies only 0.20 eV inside the conduction band).", "At a charge of +1, it has 4 In at 2.31 to 2.36 Å, where P had 4 In at 2.56 Å. At a charge of 0, with one unpaired electron and 42% of the atoms' spin on four In and one P, it has 4 In at 2.30 Å, where P had 4 In at 2.56 Å.", "These energies put the crystal 5 meV per atom above its competing phases of other formulas, which is within the functional's error, so it is taken as level with them, which narrows the chemical potentials' range or fixes them.", "With the Fermi level at the valence-band top, the formation energy is 5.13 eV at a charge of −2 and 6.60 eV at −3. By these runs those charges are never stable, and in a larger cell the defect may not keep them.", "Another form of this crystal is 3 meV per atom lower, so this one may be unstable to a distortion that this supercell can't hold.", "The remaining notes are on the crystal's structure and ground state.", "At its size, the gap in r²SCAN+rVV10 is typically 20 to 40% too narrow, by our tests, and can be under half the real one."]}, "run_times": {"this_property": ["Our DFT code, r²SCAN single point, 2 runs (4 atoms): 4 s (96 k-points) and 6 s (392 k-points) on 4 vCPUs (AMD EPYC).", "Our DFT code, r²SCAN single point with band energies, 3 runs (4 atoms): from 6 s (216 k-points, bands at 3 k-points) to 10 s (216 k-points, bands at 123 k-points) on 4 vCPUs (AMD EPYC), summing to 22 s.", "Our DFT code, HSE06 single point (4 atoms, 245 k-points): 21 s on 16 vCPUs (AMD EPYC).", "Our DFT code, r²SCAN DFPT Γ-point phonons, permittivity and Born charges with their ground state (4 atoms, 392 k-points, further k-points of its own for the field's response): 32 s on 16 vCPUs (AMD EPYC).", "pydefect, finite-size charge corrections, 20 runs: 2 s each on 4 vCPUs (AMD EPYC), summing to 40 s.", "Its runs, timed or not, include those on the perfect crystal, and any on an element, but not those behind its hull of competing phases."]}}